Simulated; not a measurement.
{"formula": "Ba2Sr3Ga4", "space_group": "P2_1/c", "property": "plasma frequency and Fermi velocity", "method": {"name": "r²SCAN", "program": "The DFT code and BoltzTraP2 26.3.1", "known_error": "In our tests on 28 metals, its plasma frequencies missed the measured ones by 13% in the median and were mostly too high, most of all in the magnets Fe and FeSn, at 1.7 and 2.6 times the measured."}, "notes": ["BoltzTraP2 interpolated the bands from 273 irreducible k-points. The sums over the Fermi surface are at 300 K, without spin–orbit coupling. The plasma frequency is Drude's, unscreened. All electrons are taken to have one mean free path λ, which isn't calculated. Correlations that make electrons heavier are left out."], "values": {"plasma_frequency_eV": 1.45, "rms_fermi_velocity_1e5_m_per_s": 2.21, "resistivity_times_mean_free_path_1e-16_ohm_m2": 54.7, "lowest_plasma_frequency_eV": 0.99, "highest_plasma_frequency_eV": 1.79, "resistivity_times_mean_free_path_along_best_axis_1e-16_ohm_m2": 34.3, "resistivity_times_mean_free_path_along_worst_axis_1e-16_ohm_m2": 119}, "structure": {"cell": {"a": 8.686, "b": 8.67, "c": 8.928, "beta": 103.61}, "sites": [["Ba", "4e", 0.2904, 0.1839, 0.3688], ["Sr", "2a", 0, 0, 0], ["Sr", "4e", 0.2604, 0.6863, 0.2468], ["Ga", "4e", 0.0031, 0.5989, 0.9046], ["Ga", "4e", 0.4124, 0.5241, 0.5853]], "relaxed_in": "r²SCAN", "starting_structure": "a calculated one from the Alexandria database"}, "ground_state": {"method": "r²SCAN", "program": "dft", "energy_above_hull_meV_per_atom": 37, "magnetic_order": "none"}, "notes_on_the_results": {"notes": ["The plasma frequency is 1.79 eV at 6° from a, 1.46 along b and 0.99 at 6° from the normal to the ab plane, with a root mean square of 1.45. On their own k-mesh, these sums have 0.60 states per eV and atom at the Fermi level.", "The resistivity times λ is 34.3 × 10⁻¹⁶ Ω m² at 6° from a, 57.8 along b and 119 at 6° from the normal to the ab plane, with a harmonic mean of 54.7."]}, "run_times": {"this_property": ["r²SCAN single point with band energies, 5 runs (18 atoms, 80 k-points): from 20 s (bands at 44 k-points) to 76 s (bands at 320 k-points) on 16 vCPUs (AMD EPYC), summing to 3.8 min.", "BoltzTraP2, band interpolation and Boltzmann transport, 3 runs (18 atoms): from 4 s (12 bands, 44 irreducible k-points) to 5 s (11 bands, 273 irreducible k-points) on 4 vCPUs (AMD EPYC), summing to 13 s.", "Together these used 62 vCPU-minutes."]}}